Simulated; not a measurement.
{"formula": "BaZnS2", "space_group": "Pnma", "property": "electric field gradients and quadrupole couplings", "method": {"name": "r²SCAN+rVV10", "program": "dft", "known_error": "In our tests on 74 crystals, 83 quadrupole couplings of various elements lay typically 10% from the measured ones, and within 25% four times in five, though small ones can be far off."}, "notes": ["The gradients are for atoms at rest. Vzz is the tensor's principal value of largest size. A coupling is the size of eQVzz/h, for the isotope's tabulated quadrupole moment Q (Stone, IAEA, INDC(NDS)-0833, 2021). A site's number counts its element's sites in the structure's order.", "The remaining notes are on the crystal's structure and ground state.", "The gap in r²SCAN+rVV10 is typically 20 to 30% too narrow, by our tests."], "caution": "The crystal's structure or ground state is in some doubt; see the notes after the results.", "values": {"sites": {"Ba": {"Vzz_1e21_V_per_m2": -3.26, "asymmetry": 0.66, "isotope": "137Ba", "quadrupole_coupling_size_MHz": 18.6, "highest_NQR_line_MHz": 9.96}, "Zn": {"Vzz_1e21_V_per_m2": -6.35, "asymmetry": 0.0, "Vzz_axis": "towards a neighbouring S", "isotope": "67Zn", "quadrupole_coupling_size_MHz": 18.7, "highest_NQR_line_MHz": 5.62}, "S1": {"Vzz_1e21_V_per_m2": -4.28, "asymmetry": 0.43, "isotope": "33S", "quadrupole_coupling_size_MHz": 7.18, "highest_NQR_line_MHz": 3.7}, "S2": {"Vzz_1e21_V_per_m2": 7.24, "asymmetry": 0.04, "isotope": "33S", "quadrupole_coupling_size_MHz": 12.1, "highest_NQR_line_MHz": 6.07}}}, "structure": {"cell": {"a": 6.902, "b": 4.039, "c": 14.759}, "sites": [["Ba", "4c", 0.0511, 0.25, 0.1559], ["Zn", "4c", 0.3909, 0.25, 0.9362], ["S", "4c", 0.2206, 0.25, 0.5179], ["S", "4c", 0.2723, 0.25, 0.7955]], "relaxed_in": "r²SCAN+rVV10", "starting_structure": "a calculated one from the Alexandria database"}, "ground_state": {"method": "r²SCAN+rVV10", "program": "dft", "energy_above_hull_meV_per_atom": 64, "magnetic_order": "none"}, "notes_on_the_results": {"notes": ["Among the atoms of Zn, Vzz lies along 2 different directions.", "The remaining notes are on the crystal's structure and ground state.", "Another structure of this formula, one from OQMD in space group Pnma too but with its atoms arranged differently, lies 37 meV per atom below the crystal."]}, "run_times": {"this_property": ["r²SCAN+rVV10 single point with electric field gradients (16 atoms, 96 k-points): 10 s on 16 vCPUs (AMD EPYC)."]}}